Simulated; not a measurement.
{"formula": "VHTeSe", "space_group": "R3m", "property": "band gap", "method": {"name": "HSE06, without phonons or spin–orbit coupling, but for the values that name the coupling", "program": "dft", "known_error": "We have no test on such crystals, and in our tests on other compounds of early transition metals HSE06 was usually wider than the measured gap, mostly an edge of absorption, by 0.4 to 1.0 eV."}, "notes": ["HSE06's band edges were sought on its k-mesh, at points where the ground state's bands lie at or near their edges, and where its own levels pointed to a narrower gap. So a place that symmetry doesn't fix is usually taken from those bands, and is only rough.", "The change that spin–orbit coupling makes to the gap is from HSE06 made self-consistent with it.", "Coordinates of k are in the reciprocal axes of the conventional cell."], "values": {"band_gap_eV": 1.18, "gap_type": "indirect", "valence_top_at": "near k = (0, 0.06, 1.5)", "conduction_bottom_at": "near k = (0.2, 0.2, 0)", "least_direct_gap_eV": 1.79, "least_direct_gap_at": "near k = (0.18, 0.18, 0)", "band_gap_with_spin_orbit_eV": 1.12, "least_direct_gap_with_spin_orbit_eV": 1.67}, "structure": {"cell": {"a": 3.349, "c": 20.853}, "sites": [["V", "3a", 0, 0, 0], ["H", "3a", 0, 0, 0.3373], ["Te", "3a", 0, 0, 0.7584], ["Se", "3a", 0, 0, 0.589]], "relaxed_in": "r²SCAN+rVV10", "starting_structure": "a calculated one from the Alexandria database"}, "ground_state": {"method": "r²SCAN+rVV10", "program": "dft", "energy_above_hull_meV_per_atom": 113, "band_gap_eV": 0.82, "band_gap_with_spin_orbit_eV": 0.77, "magnetic_order": "none"}, "run_times": {"this_property": ["HSE06 single point with band energies, 2 runs (4 atoms): 5 s (50 k-points, bands at 2 k-points) and 14 s (256 k-points, bands at 4 k-points) on 16 vCPUs (Intel Xeon).", "HSE06 single point (4 atoms, 256 k-points): 12 s on 16 vCPUs (Intel Xeon).", "HSE06+SOC single point with band energies (4 atoms, 50 k-points, bands at 2 k-points): 21 s on 16 vCPUs (AMD EPYC).", "Together these used 14 vCPU-minutes."]}}